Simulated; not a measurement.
{"property": "core-level binding energies and their shifts (XPS)", "molecule": "HNEt2", "molecule_name": "diethylamine", "structure_from": "One conformer of a single free molecule, which r²SCAN+rVV10 in our DFT code relaxed from the learned potential OrbMol's. Some such vapours are largely dimers, and some of these compounds may never have been made.", "series": ["Core levels of the secondary amines, as free molecules, changing the alkyl groups"], "definition": "A binding energy is the energy that takes one electron out of that atom's core shell, with the other electrons relaxed and the nuclei held, as in the main line of an X-ray photoelectron spectrum (XPS). It counts from the vacuum level. A shift is this line less the other, so that a positive one is a higher binding energy. Its initial-state part is the change in the depth of the shell's Kohn–Sham level without a hole, and its final-state part is the rest, which is negative where the hole is better screened. Satellites, multiplets and vibrations are left out.", "method": "Plane-wave PAW DFT in VASP 6.6.1, in r²SCAN, HSE06, RPBE and PBEsol, all on that one structure, with a cutoff of 450 eV, real-space projectors, Gaussian smearing of 0.05 eV and a cube 17 Å wide, with the Coulomb kernel cut off. The PAW files are C, N_GW and H. Each energy is the difference of two self-consistent total energies, with and without the hole (ΔSCF). The hole is spherical and has no spin, and the rest of the core is frozen. The runs have no spin. The electron leaves the molecule. With a hole the bands' fillings are held, with few or no empty bands, so VASP's warnings of too few bands and of their order are expected. The energy is minimised until a step gains under 3 meV, or for at most 40 steps (twice, if those still gain over 30), in PBEsol from the ground state's orbitals, and then in each other functional from the last one's. That aims at the state which grows out of the ground state, though where the hole pulls an empty level down, electrons can drift into it. Charges are Bader's, from critic2, and count the hole's own. They're only a rough guide to a shift, since a hole makes its atom's basin swell, and the border between two atoms of one element moves easily.", "scale": "The calculation gives only differences, so each functional is made to match one measured line of each element, which no shift depends on: C 1s at 290.84 eV in CH4 gas (as given by Wang and Chong, 2025); N 1s at 405.52 eV in NH3 gas (as given by Jana and Herbert, 2023).", "known_errors": "Our lab check was on free molecules. r²SCAN missed 90 measured shifts between two gases or two atoms of one by 0.14 eV on average, or 7% of their mean size (HSE06 by 0.16 eV, RPBE by 0.21 eV and PBEsol by 0.17 eV), and by 0.8 at most, and had the right sign in 86 of the 86 of 0.2 eV or more. That met our own marks. On the molecules by which we chose the PAW files, r²SCAN's shifts differed on average from those of all-electron PySCF, whose whole core relaxes, by 0.05 eV for C (1%; 10 molecules; 0.03 eV in the final-state part alone) and 0.04 eV for N (1%; 8 molecules; 0.02 eV in the final-state part alone). A line also depends on its structure: bonds 0.02 Å shorter moved one molecule's Hf 4f by 0.22 eV.", "second_code": "PySCF repeated the shifts on the same structures, also with a spherical hole that has no spin, but always in the line's own shell, and with the whole core relaxed. Its r²SCAN has all electrons, scalar relativity (X2C), and Dyall's triple-zeta basis, with its core functions on the hole's atom. That missed 84 of our check's measured shifts by 0.14 eV on average, or 7%, where VASP's r²SCAN missed them by 0.13. Its CCSD(T) correlates the valence of a Hartree–Fock state, in which our own script holds the hole as a fixed potential. It has no relativity, and def2-TZVP, which is uncontracted on the hole's atom. That missed 59 of our check's measured shifts by 0.07 eV on average, or 3%, where VASP's r²SCAN missed them by 0.10.", "lines": [{"line": "C 1s", "atom": "C1", "which_is": "C bonded to 3 H and C", "atoms_like_it_with_itself": 2, "bond_lengths_ang": {"H": [1.09, 1.09, 1.09], "C": [1.52]}, "binding_energy_eV": {"r²SCAN": 290.54, "HSE06": 290.55, "RPBE": 290.51, "PBEsol": 290.58}, "shifts": [{"from": "free CH4's C bonded to 4 H", "eV": {"r²SCAN": -0.3, "HSE06": -0.29, "RPBE": -0.33, "PBEsol": -0.26}, "initial-state_part_in_r²SCAN_eV": 0.22, "final-state_part_in_r²SCAN_eV": -0.52}], "that_shift_in_PySCF": {"eV": {"r²SCAN": -0.3, "CCSD(T)": -0.28}}, "in_r²SCAN": {"bader_charge_without_and_with_the_hole_e": [0.0, -1.12]}}, {"line": "C 1s", "atom": "C2", "which_is": "C bonded to 2 H, N and C", "atoms_like_it_with_itself": 2, "bond_lengths_ang": {"H": [1.09, 1.11], "N": [1.45], "C": [1.52]}, "binding_energy_eV": {"r²SCAN": 291.25, "HSE06": 291.27, "RPBE": 291.18, "PBEsol": 291.29}, "shifts": [{"from": "free CH4's C bonded to 4 H", "eV": {"r²SCAN": 0.41, "HSE06": 0.43, "RPBE": 0.34, "PBEsol": 0.45}, "initial-state_part_in_r²SCAN_eV": 1.1, "final-state_part_in_r²SCAN_eV": -0.69}], "that_shift_in_PySCF": {"eV": {"r²SCAN": 0.39, "CCSD(T)": 0.4}}, "in_r²SCAN": {"bader_charge_without_and_with_the_hole_e": [0.37, -0.76]}}, {"line": "N 1s", "atom": "N3", "which_is": "N bonded to H and 2 C", "atoms_like_it_with_itself": 1, "bond_lengths_ang": {"H": [1.02], "C": [1.45, 1.45]}, "binding_energy_eV": {"r²SCAN": 404.44, "HSE06": 404.47, "RPBE": 404.4, "PBEsol": 404.54}, "shifts": [{"from": "free NH3's N bonded to 3 H", "eV": {"r²SCAN": -1.08, "HSE06": -1.05, "RPBE": -1.12, "PBEsol": -0.98}, "initial-state_part_in_r²SCAN_eV": 0.08, "final-state_part_in_r²SCAN_eV": -1.16}], "that_shift_in_PySCF": {"eV": {"r²SCAN": -1.07, "CCSD(T)": -1.01}}, "in_r²SCAN": {"bader_charge_without_and_with_the_hole_e": [-1.15, -1.17]}}], "agreement_of_the_functionals": {"shifts_whose_sign_they_agree_on": 3, "shifts_whose_sign_they_disagree_on": 0, "their_mean_span": "0.10 eV, or 18% of the shifts' mean size"}, "structure": {"about": "In Å. The atoms with lines are numbered.", "atoms": ["C1 0.00 0.00 0.00", "C2 1.12 -0.75 0.68", "N3 2.42 -0.37 0.13", "C 4.86 -0.52 0.24", "C 3.54 -1.01 0.80", "H 4.91 -0.71 -0.83", "H 4.97 0.56 0.40", "H 5.70 -1.01 0.73", "H 3.45 -2.09 0.65", "H 3.51 -0.85 1.90", "H 2.52 0.64 0.20", "H 1.07 -0.59 1.77", "H 1.00 -1.83 0.52", "H -0.97 -0.30 0.40", "H 0.10 1.08 0.16", "H 0.01 -0.19 -1.07"]}, "run_times": ["a molecule's ground state and core hole in PySCF, in r²SCAN, 3 runs (16 atoms): 127 to 175 s each on 16 vCPUs (AMD EPYC, Intel Xeon).", "a molecule's ground state and core hole in PySCF, in CCSD(T), 3 runs (16 atoms): 522 to 974 s each on 16 vCPUs (AMD EPYC, Intel Xeon)."]}